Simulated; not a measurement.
{"formula": "Ti4AsSe5", "space_group": "C2/m", "property": "altermagnetism and spin splitting", "method": {"name": "r²SCAN", "program": "dft", "known_error": "Its classing of a given order agreed with a second analysis for all 137 antiferromagnets in our tests, so it is as sure as the calculated order and structure."}, "caution": "The crystal's structure or ground state is in some doubt; see the notes after the results.", "structure": {"cell": {"a": 15.751, "b": 3.606, "c": 7.351, "beta": 101.44}, "sites": [["Ti", "4i", 0.1668, 0, 0.0766], ["Ti", "4i", 0.4977, 0, 0.7568], ["As", "2a", 0, 0, 0], ["Se", "2c", 0, 0, 0.5], ["Se", "4i", 0.3314, 0, 0.1782], ["Se", "4i", 0.3353, 0, 0.6773]], "relaxed_in": "r²SCAN", "starting_structure": "a calculated one from the Alexandria database"}, "values": {"is_altermagnet": false, "largest_spin_moment_within_a_sphere_μB": 0.21}, "ground_state": {"method": "r²SCAN", "program": "dft", "energy_above_hull_meV_per_atom": 72, "magnetic_order": "antiferromagnetic", "kind_of_order_is_decided_in_this_method": false}, "notes_on_the_results": {"notes": ["In the calculated order, spins are opposed in half of the Ti1–Ti1 pairs at 3.54 Å and in none of the Ti2–Ti2 pairs at 3.56 Å. An element's sites are numbered as they come in the structure. The real crystal's pattern can be another.", "It isn't an altermagnet, since a translation takes one spin's atoms to the other's, which makes the two spins' bands the same at every k-point. None of the orders that were searched is one.", "The remaining notes are on the crystal's structure and ground state.", "The magnetic order is undecided, since the lowest states are too close to rank with confidence. Only some starts reach its moments, and DFT often gives such a metal moments that the real one lacks, so this one's may not be real."]}}